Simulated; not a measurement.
{"formula": "BaAg2S2", "space_group": "P-3m1", "property": "Seebeck coefficient against doping and temperature", "of": {"carriers": "electrons"}, "method": {"name": "Boltzmann equation at a constant relaxation time, on r²SCAN's bands with spin–orbit coupling", "program": "The DFT code and BoltzTraP2 26.3.1"}, "notes": ["BoltzTraP2 interpolated the bands from 122 k-points that symmetry leaves distinct, and misses further points near the edges by about 2 meV.", "Each mass is that of one parabolic band with as many electrons and the same conductivity or Seebeck coefficient.", "The values without an axis are for grains of all orientations side by side.", "While one sign of carrier conducts, the coefficient depends on how the relaxation time changes with energy, and not on its length. The second set of values has scattering in proportion to the density of states, which in doped crystals missed measurements by more, nearly always falling short, and sometimes had the wrong sign.", "The highest power factor is sought among the dopings of 10¹⁷ to 10²¹ per cm³ that give the coefficient the carriers' own sign, and leave the Fermi level within 0.5 eV of the gap.", "Doping only moves the Fermi level in the static crystal's bands, which is crude at 10²¹ per cm³. Phonon drag and polarons are left out, and whether the crystal can be so doped or so heated isn't calculated.", "The remaining notes are on the crystal's structure and ground state.", "A real form can lie above another if it is made at high pressure or temperature. DFT can also misrank two forms, as r²SCAN puts rutile above anatase, and hcp Co above bcc.", "r²SCAN puts Cu's and Ag's filled d levels too high, so such a compound's gap is typically 0.6 to 1.1 eV too narrow, and can close."], "caution": "Some of these results are doubtful; see the notes after them.", "values": {"net_doping_per_cm3": [1e+18, 1e+19, 1e+20, 1e+21], "seebeck_coefficient_microvolt_per_K": {"300 K": [-297, -124, -34, null], "600 K": [-390, -202, -68, null], "900 K": [-446, -254, -100, null]}, "seebeck_coefficient_with_scattering_by_density_of_states_microvolt_per_K": {"300 K": [-245, -84, -12, null], "600 K": [-333, -149, -28, null], "900 K": [-385, -194, -46, null]}, "seebeck_coefficient_by_axis_microvolt_per_K": {"a": {"300 K": [-297, -124, -34, null], "600 K": [-388, -200, -67, null], "900 K": [-445, -253, -98, null]}, "c": {"300 K": [-299, -126, -36, null], "600 K": [-392, -204, -71, null], "900 K": [-450, -258, -103, null]}}, "conductivity_over_relaxation_time_1e18_per_ohm_m_s": {"300 K": [0.12, 1.2, 9.2, null], "600 K": [0.11, 1.1, 9.0, null], "900 K": [0.11, 1.0, 8.6, null]}, "conductivity_over_relaxation_time_by_axis_1e18_per_ohm_m_s": {"a": {"300 K": [0.13, 1.2, 9.3, null], "600 K": [0.12, 1.1, 9.1, null], "900 K": [0.11, 1.1, 8.7, null]}, "c": {"300 K": [0.11, 1.1, 9.0, null], "600 K": [0.11, 1.0, 8.8, null], "900 K": [0.1, 0.98, 8.5, null]}}, "undoped_seebeck_coefficient_microvolt_per_K": {"900 K": -490}, "undoped_seebeck_coefficient_with_scattering_by_density_of_states_microvolt_per_K": {"900 K": -752}, "undoped_seebeck_coefficient_by_axis_microvolt_per_K": {"a": {"900 K": -485}, "c": {"900 K": -500}}, "undoped_conductivity_over_relaxation_time_1e18_per_ohm_m_s": {"900 K": 0.0016}, "undoped_conductivity_over_relaxation_time_by_axis_1e18_per_ohm_m_s": {"a": {"900 K": 0.0016}, "c": {"900 K": 0.0015}}, "undoped_carriers_of_each_sign_per_cm3": {"900 K": 1.2e+16}, "fermi_level_above_the_conduction_band_bottom_eV": {"300 K": [-0.02, 0.07, 0.31, null], "600 K": [-0.1, 0.03, 0.29, null], "900 K": [-0.21, -0.02, 0.28, null]}, "conductivity_mass_in_electron_masses": {"300 K": [0.23, 0.24, 0.31, null], "600 K": [0.25, 0.25, 0.31, null], "900 K": [0.27, 0.27, 0.33, null]}, "seebeck_mass_in_electron_masses": {"300 K": [0.21, 0.22, 0.25, null], "600 K": [0.22, 0.23, 0.25, null], "900 K": [0.23, 0.23, 0.26, null]}, "highest_power_factor_over_relaxation_time_1e10_W_per_m_K2_s": {"300 K": 1.8, "600 K": 5.0, "900 K": 9.0}, "doping_at_that_power_factor_per_cm3": {"300 K": 9e+18, "600 K": 3e+19, "900 K": 5e+19}, "seebeck_coefficient_at_that_power_factor_microvolt_per_K": {"300 K": -134, "600 K": -135, "900 K": -135}, "gap_of_these_bands_eV": 1.37}, "structure": {"cell": {"a": 4.385, "c": 7.241}, "sites": [["Ag", "2d", "1/3", "2/3", 0.3764], ["Ba", "1a", 0, 0, 0], ["S", "2d", "1/3", "2/3", 0.7441]], "relaxed_in": "r²SCAN", "starting_structure": "a measured one from the Crystallography Open Database"}, "ground_state": {"method": "r²SCAN", "program": "dft", "energy_above_hull_meV_per_atom": 26, "magnetic_order": "none"}, "notes_on_the_results": {"notes": ["The bands have a gap of 1.37 eV, against a gap of 1.38 eV without spin–orbit coupling.", "Within 0.3 eV of their bottom, the conduction bands have minima at Γ (one valley).", "The undoped values hang on the gap, and the coefficient above all on the assumption that electrons and holes have the same relaxation time. At 900 K they hold only for a perfect crystal, since a real one's defects can outnumber so few carriers. At 900 K the coefficient can be tens of μV/K off, since the sums count no state over 18 kT from the Fermi level. At 300 and 600 K the gap is too wide for the sums to give them.", "A null Seebeck coefficient at one doping is where the Fermi level would lie over 0.5 eV beyond the gap, which wasn't calculated.", "The remaining notes are on the crystal's structure and ground state.", "The crystal lies 26 meV per atom above another structure of this formula, one from our own calculations in space group R-3."], "on_the_method": {"known_error": "In our only tests with gaps over 1 eV in r²SCAN, on three oxides and TiCoSb, whose gaps reach 2.2 eV, it fell short of all 14 measured coefficients, typically by a third."}}, "run_times": {"this_property": ["r²SCAN+SOC single point with band energies, 2 runs (5 atoms, 108 k-points): 17 s (bands at 26 k-points) and 21 s (bands at 44 k-points) on 4 vCPUs (AMD EPYC).", "r²SCAN+SOC single point with band energies (5 atoms, 108 k-points, bands at 72 k-points): 11 s on 16 vCPUs (AMD EPYC).", "BoltzTraP2, band interpolation and Boltzmann transport (5 atoms, 6 bands, 122 irreducible k-points): 5 s on 4 vCPUs (Intel Xeon).", "BoltzTraP2, band interpolation and search for valleys (5 atoms, 6 bands, 122 irreducible k-points): 3 s on 4 vCPUs (Intel Xeon).", "Together these used 6.0 vCPU-minutes."]}}